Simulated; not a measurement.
{"formula": "SnSbSe3", "space_group": "R3m", "property": "Mössbauer parameters", "of": {"nucleus": "121Sb"}, "method": {"name": "r²SCAN+rVV10", "program": "dft", "known_error": "In our tests its isomer shifts missed 16 measured ones by 0.5 mm/s on average, and its quadrupole couplings missed 83 measured ones of various elements, three of them Sb's, by 10% in the median."}, "notes": ["The parameters are for atoms at rest. Velocities are for the γ ray of 37.13 keV. The coupling is eQVzz, for the ground level's tabulated quadrupole moment Q of −543 mb (Stone, IAEA, INDC(NDS)-0833, 2021).", "The isomer shift is against InSb, from the density at the nucleus by a straight line that is fitted to the measured shifts of 16 sites. In our tests that line put InSb itself at +0.47 mm/s, and not at zero. How well it ranks similar crystals hasn't been tested.", "Spin–orbit coupling is left out, which can move the gradients at and beside Sn and Sb. In our tests it moved some heavy elements' by next to nothing, and Bi's in Bi₂Se₃ by over half."], "caution": "Some of these results are doubtful; see the notes after them.", "values": {"sites": {"Sb": {"isomer_shift_mm_per_s": -6.73, "quadrupole_coupling_mm_per_s": 0.15}}}, "structure": {"cell": {"a": 3.988, "c": 28.728}, "sites": [["Sn", "3a", 0, 0, 0], ["Sb", "3a", 0, 0, 0.2025], ["Se", "3a", 0, 0, 0.3855], ["Se", "3a", 0, 0, 0.6004], ["Se", "3a", 0, 0, 0.8142]], "relaxed_in": "r²SCAN+rVV10", "starting_structure": "a calculated one, made by putting other elements into a structure from the Materials Project or the Crystallography Open Database and relaxing it with the learned potential PET-OMat"}, "ground_state": {"method": "r²SCAN+rVV10", "program": "dft", "energy_above_hull_meV_per_atom": 49, "magnetic_order": "none"}, "notes_on_the_results": {"notes": ["At Sb, a coarser mesh of k-points changes the quadrupole coupling by 0.05 mm/s.", "So its gradient, in 10²¹ V/m², isn't given as a value: Vzz = −0.35 along c and η = 0.", "By Löwdin's projections, Sb's valence shell holds 1.91 s and 2.51 p electrons, of which the p orbital along the axis of Vzz holds 0.84 electrons, and the two across it 0.84 each on average. These counts move charge from anions to cations, so they compare only between sites with like neighbours, and to about 0.03 electron. In our tests an imbalance of under 0.2 electron followed the gradient poorly. In a few test crystals an s electron was worth about −19 mm/s of shift, and a p electron +1."]}, "run_times": {"this_property": ["r²SCAN+rVV10 single point with electric field gradients, 2 runs (5 atoms): 10 s (3,267 k-points) and 15 s (1,728 k-points) on 16 vCPUs.", "r²SCAN+rVV10 single point (5 atoms, 784 k-points): 48 s on 4 vCPUs (Intel Xeon).", "Together these used 9.9 vCPU-minutes."]}}